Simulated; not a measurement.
{"formula": "C7H8N4", "space_group": "P2_12_12", "property": "spin–orbit splittings at the band edges", "method": {"name": "r²SCAN with spin–orbit coupling", "program": "dft", "known_error": "In our tests on 11 semiconductors with no atom heavier than tellurium, r²SCAN's split-off energies were typically 5% under the measured ones (in Carrier and Wei, arXiv:cond-mat/0403409), while its gaps are usually too narrow, and its spin splittings have had only one test against measurement (Sakano et al., arXiv:1205.3005)."}, "notes": ["The bands, and so the gap, were made self-consistent with spin–orbit coupling, with no atom moved.", "Coordinates of k are in the reciprocal axes of the conventional cell.", "The remaining notes are on the crystal's structure and ground state.", "In a crystal of molecules, the gap in r²SCAN+rVV10 was typically 35 to 45% narrower than by G₀W₀ in our tests."], "values": {"r²SCAN_gap_without_the_coupling_eV": 4.66, "r²SCAN_gap_with_the_coupling_eV": 4.66, "valence_top_at": "zone-boundary point k = (0.5, 0, 0)", "conduction_bottom_at": "Γ", "valence_spin_splitting_meV": 0, "conduction_spin_splitting_meV": 0, "conduction_spin_splitting_coefficient_α_eV_Å": "under 0.05"}, "structure": {"cell": {"a": 7.872, "b": 10.453, "c": 4.107}, "sites": [["C", "2a", 0, 0, 0.1257], ["C", "4c", 0.125, 0.1961, 0.8723], ["C", "4c", 0.1644, 0.6164, 0.3879], ["C", "4c", 0.2576, 0.0156, 0.7636], ["H", "4c", 0.0317, 0.2588, 0.9808], ["H", "4c", 0.0664, 0.9299, 0.2754], ["H", "4c", 0.0536, 0.6146, 0.5426], ["H", "4c", 0.2202, 0.4139, 0.2393], ["N", "4c", 0.1227, 0.0681, 0.9283], ["N", "4c", 0.2524, 0.2291, 0.682]], "relaxed_in": "r²SCAN+rVV10", "starting_structure": "a measured one from the Crystallography Open Database"}, "ground_state": {"method": "r²SCAN+rVV10", "program": "dft", "energy_above_hull_meV_per_atom": 214, "magnetic_order": "none"}, "notes_on_the_results": {"notes": ["Without the coupling, neither edge is a threefold level that lies clear of the other bands, so no split-off energy is given.", "Spins at the valence edge: the band's two branches lie within 1 meV of each other. At the zone-boundary point k = (0.5, 0, 0) the level is fourfold, or nearly, so no one linear coefficient describes it.", "Spins at the conduction edge: the band's two branches lie within 1 meV of each other. Near Γ they have no splitting that is linear in k, or one with a coefficient under 0.05 eV Å.", "The remaining notes are on the crystal's structure and ground state.", "Its volume ends 9% smaller than in the measured structure from which it began. The calculation leaves out thermal and zero-point expansion."]}, "run_times": {"this_property": ["r²SCAN single point (38 atoms, 36 k-points): 12 s on 4 vCPUs (AMD EPYC).", "r²SCAN single point (38 atoms, 120 k-points): 12 s on 16 vCPUs (AMD EPYC).", "r²SCAN single point with band energies (38 atoms, 36 k-points, bands at 67 k-points): 14 s on 16 vCPUs (AMD EPYC).", "r²SCAN single point with band energies, 2 runs (38 atoms, 36 k-points): 11 s (bands at 8 k-points) and 13 s (bands at 7 k-points) on 4 vCPUs (AMD EPYC).", "r²SCAN+SOC single point with band energies (38 atoms, 36 k-points, with a search for the band edges over many further k-points): 55 s on 16 vCPUs (AMD EPYC).", "Together these used 24 vCPU-minutes."]}}